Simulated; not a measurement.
{"formula": "MgHgSn2As4", "space_group": "I-4", "property": "surface energy and band edges", "of": {"face": "(1 0 1)", "terminations": ["As, with Sn at 0.68 Å, As at 1.38 Å and Sn at 2.03 Å beneath it as cut", "Hg, with As at 0.69 Å and Mg at 1.36 Å beneath it as cut"]}, "method": {"name": "r²SCAN+rVV10 on a slab", "program": "dft"}, "notes": ["The cut breaks 4.9 Hg–As (2.65 Å), 2.5 Mg–As (2.60 Å) and 2.5 Sn–As (2.61 Å) bonds per nm², for the two new faces together.", "The slab's two sides differ, so its energy and stress are their means, and any pair of numbers is in the order of the terminations.", "The slab is bare and stoichiometric. A learned potential (PET-OMat) chose its cut.", "The values leave out spin–orbit coupling.", "The remaining notes are on the crystal's structure and ground state.", "The ground state's two gaps alone don't show whether spin–orbit coupling has inverted the bands."], "caution": "Some of these results are doubtful; see the notes after them.", "values": {"mean_surface_energy_J_per_m2": null, "ionisation_energy_eV": null, "electron_affinity_eV": null}, "structure": {"cell": {"a": 6.095, "c": 11.921}, "sites": [["Mg", "2a", 0, 0, 0], ["Hg", "2c", 0, 0.5, 0.25], ["Sn", "2b", 0, 0, 0.5], ["Sn", "2d", 0, 0.5, 0.75], ["As", "8g", 0.2467, 0.2518, 0.8766]], "relaxed_in": "r²SCAN+rVV10", "starting_structure": "a calculated one from the Open Quantum Materials Database", "slab": {"atoms": 32, "thickness_A": 21.7, "surface_cell": {"a": 6.1, "b": 7.36, "gamma": 114.5}}}, "ground_state": {"method": "r²SCAN+rVV10", "program": "dft", "energy_above_hull_meV_per_atom": 13, "magnetic_order": "none"}, "notes_on_the_results": {"notes": ["As cut, the slab seems to have an electric field inside, from a polar cut or from charge that passes between its sides, and it wasn't relaxed. Another termination of this face needn't have one. Such a field tilts a slab's levels, and makes its energy depend on its thickness. So its figures are unreliable, and none is given as a value.", "The remaining notes are on the crystal's structure and ground state.", "In r²SCAN+rVV10, a gap as narrow as this crystal's is often half the real one, or less."], "on_the_method": {"known_error": "None applies, since it gives no value."}}, "run_times": {"this_property": ["The learned potential PET-OMat, first guess at the structure, which DFT may not use (8 atoms): 10 s on 4 vCPUs (AMD EPYC).", "The learned potential PET-OMat, screening and relaxations of candidate slabs, 4 runs (at most 128 atoms): from 28 s (1 face) to 4.3 min (14 faces) on 16 vCPUs, summing to 7.5 min.", "r²SCAN+rVV10 single point, 23 runs: from 20 s (24 atoms, 9 k-points, cell with vacuum) to 6.3 min (64 atoms, 40 k-points, cell with vacuum) on 16 vCPUs (AMD EPYC), summing to 41 min.", "r²SCAN+rVV10 single point, 3 runs: from 16 s (8 atoms, 128 k-points) to 49 s (24 atoms, 16 k-points, cell with vacuum) on 4 vCPUs, summing to 97 s.", "r²SCAN+rVV10 relaxation in a fixed cell, 6 runs (cell with vacuum): from 71 s (40 atoms, 9 k-points, 6 steps) to 7.3 min (64 atoms, 20 k-points, 7 steps) on 16 vCPUs (AMD EPYC), summing to 19 min.", "r²SCAN+rVV10 relaxation in a fixed cell (24 atoms, 9 k-points, cell with vacuum, 5 steps): 5 s on one H100 GPU.", "HSE06 single point (8 atoms, 75 k-points): 11 s on 16 vCPUs (AMD EPYC).", "HSE06 single point with band energies (8 atoms, 75 k-points, bands at 3 k-points): 36 s on 16 vCPUs (AMD EPYC).", "r²SCAN+rVV10 single point with band energies (8 atoms, 75 k-points, bands at 1 k-point): 12 s on 4 vCPUs (AMD EPYC).", "r²SCAN+rVV10 single point with band energies, 2 runs (cell with vacuum): 96 s (40 atoms, 16 k-points, bands at 20 k-points) and 5.6 min (64 atoms, 15 k-points, bands at 17 k-points) on 16 vCPUs (AMD EPYC).", "HSE06 single point, 2 runs (48 atoms, 6 k-points, cell with vacuum): 40 to 43 min each on 32 vCPUs (AMD EPYC).", "HSE06 single point (24 atoms, 9 k-points, cell with vacuum): 11 min on 16 vCPUs (AMD EPYC).", "Together these used 67 vCPU-hours and 5 s of an H100.", "These runs were for 5 cuts of its faces together."]}}